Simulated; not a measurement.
{"property": "core-level binding energies and their shifts (XPS)", "surface": "Si(111), with one H on each top Si atom", "species": "RuO4 (ruthenium tetroxide), adsorbed whole. 2 of its O are each bonded to 1 Si of the surface. Within the slab 1 Si–Si bond opened and 1 Si–H bond formed.", "structure_from": "r²SCAN+rVV10 in our DFT code relaxed it, after a search with a learned potential. It's the lowest structure found in which the adsorbate stays whole, but the search also met a lower product of a reaction. In that functional it lies at -2.60 eV from the clean slab and the free adsorbate.", "series": ["Core levels after adsorption of RuO4 on H-ended Si, changing the face", "Core levels after adsorption of RuO4 on Si(111), changing how the surface is ended"], "slab": "The slab was cut from the bulk crystal, with 3 bilayers and an H-capped back. The lowest bilayer and its H are held. Here its cell has 54 Si, 18 H, Ru and 4 O in all, on 1.15 nm², which makes 0.87 of the added species per nm².", "definition": "A binding energy is the energy that takes one electron out of that atom's core shell, with the other electrons relaxed and the nuclei held, as in the main line of an X-ray photoelectron spectrum (XPS). It counts from the clean face's vacuum level, with the substrate's own lines held where they are on the clean face, as spectra are aligned in practice. A measured spectrum counts from the sample's Fermi level, and so lies several eV lower, so it's the distances between the lines here, the substrate's included, that compare with one. A shift is this line less the other, so that a positive one is a higher binding energy. Its initial-state part is the change in the depth of the shell's Kohn–Sham level without a hole, and its final-state part is the rest, which is negative where the hole is better screened. Satellites, multiplets and vibrations are left out.", "method": "Plane-wave PAW DFT in VASP 6.6.1, in r²SCAN, HSE06 and PBEsol, all on that one structure, with a cutoff of 450 eV, real-space projectors, Gaussian smearing of 0.05 eV, a shifted 2×2 mesh, and the Coulomb kernel cut off across the vacuum. The PAW files are Si_GW, H, Ru and O. Each energy is the difference of two self-consistent total energies, with and without the hole (ΔSCF). The hole is spherical and has no spin, and the rest of the core is frozen. The runs have no spin. The electron leaves the slab. Our own classical correction turns the thin slab, with a hole in every cell, into a thick solid with one hole. It treats the hole as a charge in a layered dielectric (after Komsa and Pasquarello, Phys. Rev. Lett. 110, 095505, 2013), whose permittivity is the slab's own answer to a field in r²SCAN. With a hole the bands' fillings are held, with few or no empty bands, so VASP's warnings of too few bands and of their order are expected. The energy is minimised until a step gains under 3 meV, or for at most 16 steps (twice, if those still gain over 30), in PBEsol from the ground state's orbitals, and then in each other functional from the last one's. That aims at the state which grows out of the ground state, though where the hole pulls an empty level down, electrons can drift into it. HSE06 took one point of that mesh, plus r²SCAN's change from there to the whole mesh. Charges are Bader's, from critic2, and count the hole's own. They're only a rough guide to a shift, since a hole makes its atom's basin swell, and the border between two atoms of one element moves easily. So a species' gain of Bader electrons overstates what the hole draws from the slab, most of all where its atom is bonded to the surface. A bond here is a distance within about 0.4 Å of the sum of two covalent radii.", "scale": "The calculation gives only differences, so each functional is made to match one measured line of each element, which no shift depends on: Ru 3d5/2 at 280 eV from the Fermi level in ruthenium (as given by the X-Ray Data Booklet), with HSE06 made to match r²SCAN on RuCp2 gas instead; O 1s at 539.9 eV in H2O gas (as given by Ozaki et al., 2016); Si 2p3/2 at 107.1 eV in SiH4 gas (our estimate from the 107.3 eV that Ozaki et al., 2016 give for Si 2p, which we take for the doublet's centre). ", "known_errors": "Our lab check was on bare and ended faces of Si, Ge, diamond and SiC, small organic molecules on Si and Ge, and bare III–V faces. r²SCAN missed 31 measured shifts between two lines of one element in one sample by 0.12 eV on average, or 25% of their mean size (HSE06 by 0.12 eV and PBEsol by 0.14 eV), and by 0.6 at most, and had the right sign in 24 of the 25 of 0.2 eV or more. It missed 6 distances between lines of unlike elements by 0.17 eV on average, or 0.06% (HSE06 by 0.16 eV and PBEsol by 0.24 eV), and by 0.3 at most. In a change of those from one species or surface to another it missed by 0.23 eV, or 25% of the changes' mean size. That met our own marks. It had no case like this one, with such a species on this sort of substrate, so these values' errors may be larger. A transition metal's own line in a compound is less sure: r²SCAN missed 6 measured shifts of Ti, Cr, Fe and Co between gases by 0.45 eV on average, or 18% (HSE06 by 0.30 eV). The scale of Ru is set in a metallic crystal, and carries over to other materials less well. On such scales r²SCAN's binding energies of gases were off from measurements by -0.1 to +0.1 eV for Sn, -1.2 to -0.3 eV for Ti, -1.1 to -0.3 eV for Cr, +0.3 to +0.4 eV for Fe and +0.2 to +0.9 eV for Co (at most 0.3%), and no other element was tested. A distance between such a line and another element's has that error too, and shifts between like compounds should be surer. On the molecules by which we chose the PAW files, r²SCAN's shifts differed on average from those of all-electron PySCF, whose whole core relaxes, by 0.34 eV for Ru (5%; 3 molecules; 0.07 eV in the final-state part alone), 0.03 eV for O (2%; 8 molecules; 0.05 eV in the final-state part alone) and 0.18 eV for Si (7%; 6 molecules; 0.11 eV in the final-state part alone). In tests on a few insulators and semiconductors, a line moved by 0.03 eV on average and 0.16 at most with the holes twice as far apart, at the same coverage (21 holes, in PBEsol); by 0.03 eV on average and 0.10 at most with a thicker slab (9 holes, in PBEsol); by 0.01 eV on average and 0.08 at most with a finer k-mesh (15 holes, in PBEsol); by 0.03 eV on average and 0.13 at most with a cutoff of 600 eV and exact projectors (9 holes, in r²SCAN). No shift of a surface species from a free molecule was checked against measurements, and such a one also has the error of the face's vacuum level. The lines are for this coverage, and include the field of the species in the other cells. In three PBEsol tests outside metals, a quarter of the coverage moved a line by 0.14 to 0.37 eV, or 14 to 27% of the species' change to the vacuum level. A line also depends on its structure: bonds 0.02 Å shorter moved one molecule's Hf 4f by 0.22 eV.", "substrate": {"about": "Its own lines are of a hole on one atom near the clean slab's middle, which is only 4 Å under its outermost atoms, moved by their initial-state shifts to the mean of that element's atoms there.", "binding_energy_eV": {"Si 2p3/2": {"r²SCAN": 103.99, "HSE06": 104.06, "PBEsol": 104.13}}, "electronic_permittivity_in_the_slab's_middle_in_r²SCAN": 11.9, "change_of_the_vacuum_level_from_the_clean_face's_in_r²SCAN_eV": 0.48}, "lines": [{"line": "Ru 3d5/2", "atom": "Ru1", "which_is": "Ru in RuO4, bonded to 4 O", "atoms_like_it_with_itself": 1, "bond_lengths_ang": {"O": [1.67, 1.67, 1.89, 1.9]}, "height_over_the_clean_face's_outermost_heavy_atom_ang": 3.1, "doubt": "Its energy was slow to settle, probably as electrons drifted into a level that the hole pulls down. So every functional's value may include some or all of that transfer, and a measured line may be split, or lie higher. The functionals differ by over 1 eV, which is far more than usual.", "binding_energy_eV": {"r²SCAN": 288.56, "HSE06": 289.1, "PBEsol": 287.93}, "shifts": [{"from": "free RuO4's Ru bonded to 4 O", "eV": {"r²SCAN": -7.09, "HSE06": -7.11, "PBEsol": -6.91}, "initial-state_part_in_r²SCAN_eV": -3.12, "final-state_part_in_r²SCAN_eV": -3.97}], "in_r²SCAN": {"bader_charge_without_and_with_the_hole_e": [1.87, 1.46], "species'_gain_of_bader_electrons_with_the_hole": 0.84, "correction_for_the_hole's_images_already_included_eV": 2.31}}, {"line": "O 1s", "atom": "O2", "which_is": "O in RuO4, bonded to Ru, and to Si of the surface", "atoms_like_it_with_itself": 2, "bond_lengths_ang": {"Ru": [1.89], "surface Si": [1.71]}, "height_over_the_clean_face's_outermost_heavy_atom_ang": 1.8, "rerun": "So r²SCAN and HSE06 were run again from r²SCAN's own ground state, which stops sooner, with less of that transfer, and those are the values here. Where a transfer is real, the first value may be the better one. PBEsol's correction for the images takes the new dipole too. At first r²SCAN gave 535.32 eV.", "doubt": "Its energy was slow to settle, probably as electrons drifted into a level that the hole pulls down. So every functional's value may include some or all of that transfer, and a measured line may be split, or lie higher. ", "binding_energy_eV": {"r²SCAN": 535.68, "HSE06": 535.71, "PBEsol": 535.76}, "shifts": [{"from": "free RuO4's O bonded to Ru", "eV": {"r²SCAN": -3.64, "HSE06": -3.68, "PBEsol": -3.66}, "initial-state_part_in_r²SCAN_eV": -1.93, "final-state_part_in_r²SCAN_eV": -1.71}], "in_r²SCAN": {"bader_charge_without_and_with_the_hole_e": [-1.14, -0.74], "species'_gain_of_bader_electrons_with_the_hole": 0.31, "range_of_the_like_atoms'_initial-state_shifts_from_this_one_eV": [0.0, 0.19], "correction_for_the_hole's_images_already_included_eV": 2.69}}, {"line": "O 1s", "atom": "O3", "which_is": "O in RuO4, bonded to Ru", "atoms_like_it_with_itself": 2, "bond_lengths_ang": {"Ru": [1.67]}, "height_over_the_clean_face's_outermost_heavy_atom_ang": 3.9, "doubt": "Its energy was slow to settle, probably as electrons drifted into a level that the hole pulls down. So every functional's value may include some or all of that transfer, and a measured line may be split, or lie higher. ", "binding_energy_eV": {"r²SCAN": 534.85, "HSE06": 535.01, "PBEsol": 534.91}, "shifts": [{"from": "free RuO4's O bonded to Ru", "eV": {"r²SCAN": -4.47, "HSE06": -4.37, "PBEsol": -4.5}, "initial-state_part_in_r²SCAN_eV": -1.04, "final-state_part_in_r²SCAN_eV": -3.43}], "in_r²SCAN": {"bader_charge_without_and_with_the_hole_e": [-0.61, -0.45], "species'_gain_of_bader_electrons_with_the_hole": 0.71, "correction_for_the_hole's_images_already_included_eV": 2.44}}, {"line": "Si 2p3/2", "atom": "Si4", "which_is": "surface Si bonded to 2 Si, and to 2 O of the species", "atoms_like_it_with_itself": 1, "bond_lengths_ang": {"Si": [2.35, 2.35], "species O": [1.7, 1.71]}, "height_over_the_clean_face's_outermost_heavy_atom_ang": 0.5, "binding_energy_eV": {"r²SCAN": 105.32, "HSE06": 105.42, "PBEsol": 105.26}, "shifts": [{"from": "the substrate's own line", "eV": {"r²SCAN": 1.33, "HSE06": 1.36, "PBEsol": 1.14}, "initial-state_part_in_r²SCAN_eV": 0.82, "final-state_part_in_r²SCAN_eV": 0.51}], "in_r²SCAN": {"bader_charge_without_and_with_the_hole_e": [1.5, 0.75], "correction_for_the_hole's_images_already_included_eV": 2.49}}, {"line": "Si 2p3/2", "atom": "Si5", "which_is": "surface Si bonded to H and 3 Si", "atoms_like_it_with_itself": 1, "bond_lengths_ang": {"H": [1.52], "Si": [2.32, 2.33, 2.33]}, "height_over_the_clean_face's_outermost_heavy_atom_ang": -0.9, "binding_energy_eV": {"r²SCAN": 104.18, "HSE06": 104.26, "PBEsol": 104.27}, "shifts": [{"from": "the substrate's own line", "eV": {"r²SCAN": 0.19, "HSE06": 0.2, "PBEsol": 0.14}, "initial-state_part_in_r²SCAN_eV": 0.07, "final-state_part_in_r²SCAN_eV": 0.12}], "in_r²SCAN": {"bader_charge_without_and_with_the_hole_e": [0.37, -0.84], "correction_for_the_hole's_images_already_included_eV": 2.36}}], "agreement_of_the_functionals": {"shifts_whose_sign_they_agree_on": 5, "shifts_whose_sign_they_disagree_on": 0, "their_mean_span": "0.13 eV, or 4% of the shifts' mean size"}, "clean_face's_top_atoms'_binding_energies_in_r²SCAN_eV": ["Si bonded to H and 3 Si, 0.0 Å deep: 104.18", "Si bonded to 4 Si, 0.8 Å deep: 104.00"], "structure": {"about": "In Å, with z along the outward normal. The atoms with lines are numbered, and the rest of the species and the slab's nearest atoms follow.", "cell_ang": [[11.531, 0.0, 0.0], [-5.766, 9.986, 0.0], [0.0, 0.0, 23.0]], "atoms": ["Ru1 0.00 0.00 0.00", "O2 -1.19 -0.68 -1.30", "O3 -0.66 1.35 0.74", "Si4 -0.33 -0.19 -2.70", "Si5 2.16 1.24 -4.04", "O 0.83 -1.25 0.74", "O 0.83 0.48 -1.64", "H 0.85 0.48 -3.96", "Si 2.11 1.22 -6.36", "Si 3.94 0.04 -3.15", "Si 2.01 3.39 -3.15", "Si 0.08 -2.20 -3.85", "Si -1.86 1.17 -3.85", "H -3.86 0.09 -1.64", "H -1.85 -3.39 -1.64", "H 2.05 3.34 -1.66", "H 3.92 0.10 -1.66", "Si -1.84 -3.33 -3.13", "Si -3.80 0.07 -3.13", "H -1.81 3.42 -1.62", "H 2.06 -3.28 -1.62"]}, "run_times": ["the ground state of a slab in VASP, in PBEsol and then r²SCAN, with its answer to a field (77 atoms): 441 s on 16 vCPUs (AMD EPYC).", "the ground state of a slab in VASP, in PBEsol and then r²SCAN and then HSE06 (77 atoms): 434 s on 16 vCPUs (AMD EPYC).", "a core hole of a slab in VASP, in PBEsol and then r²SCAN, 5 runs (77 atoms): 260 to 417 s each on 16 vCPUs (AMD EPYC).", "a core hole of a slab in VASP, in PBEsol and then r²SCAN and then HSE06, 5 runs (77 atoms): 425 to 735 s each on 16 vCPUs (AMD EPYC, Intel Xeon).", "a core hole of a slab in VASP, in r²SCAN (77 atoms): 368 s on 16 vCPUs (AMD EPYC).", "a core hole of a slab in VASP, in r²SCAN and then HSE06 (77 atoms): 430 s on 16 vCPUs (AMD EPYC)."]}